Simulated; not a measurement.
{"formula": "Nb4InC3", "space_group": "P6_3/mmc", "property": "optical response and colour of a metal", "method": {"name": "r²SCAN", "program": "dft", "known_error": "In our tests on 21 metals, its reflectance near 633 nm missed the measured one by 4 percentage points in the median, but by 19 to 28 in copper, TiN and AuAl₂, and in an earlier test by 38 in VN."}, "notes": ["The spectrum is that of independent particles, without local fields or spin–orbit coupling. The free electrons' damping isn't calculated, but taken as 0.1 eV. The transitions between bands are smeared by 0.1 eV, and their lifetimes, which would smooth peaks and dips, are left out.", "A reflectance is a flat surface's at normal incidence, and the colour is that of its mirror reflection in daylight. They and ε are means over polarisations. The film is free-standing and has that mean ε, and the sunlight is AM1.5G. The sphere is far smaller than the wavelength, and a value for a range is a mean over photon energy.", "The lowest plasmon is taken as the first energy at which ε₁ rises through zero with an ε₂ under 2, or under 5 if that zero is sharp. The strongest peak of energy loss can lie far higher. Over 8 eV ε₁ often grazes zero, so the plasmon can be many eV wide, and another zero could have counted. Its energy hasn't been tested against measurement."], "values": {"unscreened_plasma_energy_of_free_electrons_eV": 3.0, "least_unscreened_plasma_energy_over_polarisations_eV": 1.75, "polarisation_of_plasmon_and_onset": "across c", "lowest_plasmon_eV": 17.62, "interband_onset_eV": null, "reflectance_percent": {"450 nm": 57, "550 nm": 60, "633 nm": 57, "650 nm": 56}, "permittivity_at_633_nm": {"ε1": 14, "ε2": 32}, "interband_ε2": {"0.5 eV": 30, "0.75 eV": 21, "1 eV": 16, "1.25 eV": 21, "1.5 eV": 36, "2 eV": 33, "3 eV": 18, "5 eV": 12}, "colour_CIELAB": {"L*": 81, "a*": -1, "b*": 2, "C*": 2}, "sunlight_absorbed_by_an_opaque_piece_percent": 44, "daylight_through_a_10_nm_film_percent": 13, "width_of_hyperbolic_range_eV": 0.0, "absorption_of_a_small_sphere_in_water_um2_per_um3": {"400 to 700 nm": 10, "700 to 1350 nm": 2.7}, "mean_interband_ε2_from_800_to_2500_nm": 23}, "structure": {"cell": {"a": 3.163, "c": 24.953}, "sites": [["Nb", "4e", 0, 0, 0.1518], ["Nb", "4f", "1/3", "2/3", 0.0535], ["In", "2c", "1/3", "2/3", 0.25], ["C", "2a", 0, 0, 0], ["C", "4f", "1/3", "2/3", 0.6052]], "relaxed_in": "r²SCAN", "starting_structure": "a calculated one from the Open Quantum Materials Database"}, "ground_state": {"method": "r²SCAN", "program": "dft", "energy_above_hull_meV_per_atom": 0, "magnetic_order": "none"}, "notes_on_the_results": {"notes": ["The free electrons' plasma energy is 3.00 eV (3.5 across c and 1.8 along c). The plasmon is given for light polarised across c, where the crystal conducts best. That polarisation's ε₁ first rises through zero at 0.81 eV, but with an ε₂ of 20 that is too damped to count as a plasmon. The lowest zero that is sharp, or has little loss, is the plasmon at 17.62 eV.", "Up to 8 eV, the mean ε₂ of the transitions between bands has a local peak of 36 at 1.6 eV. For light polarised across c, the ε₂ of the transitions between bands is already over 1 at 0.3 eV, the lowest energy that is looked at, so no onset is given. A clear window, in which it stays under 1 just above the plasmon, is looked for only where the plasmon lies under 5 eV.", "At 633 nm, depending on the polarisation, it reflects 56% across c and 59% along c, a contrast of 3 points.", "The absorption of a small sphere of it in water has no strong, clear peak between 0.5 and 5 eV, but rises to 40 μm² per μm³ by 5 eV. The sphere's plasmon needs ε₁ near −3.5 and a small ε₂.", "From 2.89 eV to 4.05 eV, ε₁ is negative for one polarisation and positive for another, and that is the widest of several such stretches. But to count as hyperbolic it has to be larger in size than ε₂ in both, and no such range is 0.05 eV wide. Within that stretch it comes nearest at 3.69 eV, where ε is −3.1 + 13i across c and 3.0 + 13i along c."]}, "run_times": {"this_property": ["r²SCAN single point with independent-particle optics (16 atoms, 392 k-points, 189 bands, k·p interpolation between the k-points): 2.3 min on 4 vCPUs (AMD EPYC)."]}}